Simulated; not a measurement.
{"formula": "Mg2RuRhAs2", "space_group": "Ibam", "property": "Mössbauer parameters", "of": {"nucleus": "99Ru"}, "method": {"name": "r²SCAN", "program": "dft", "known_error": "In our tests its isomer shifts missed 11 measured ones by 0.06 mm/s on average, of a range of 1.9."}, "notes": ["The parameters are for atoms at rest. Velocities are for the γ ray of 89.4 keV. The coupling is eQVzz, for the excited level's tabulated quadrupole moment Q of +231 mb (Stone, IAEA, INDC(NDS)-0833, 2021).", "The isomer shift is against Ru metal, from the density at the nucleus by a straight line that is fitted to the measured shifts of 11 sites. Four of those are complex ions, which we calculated in salts of our own choice. We haven't compared this nucleus's calculated couplings with measured ones."], "values": {"sites": {"Ru": {"isomer_shift_mm_per_s": -0.55, "quadrupole_coupling_mm_per_s": -0.26, "Vzz_1e21_V_per_m2": -3.34, "asymmetry": 0.12, "Vzz_axis": "along c"}}}, "structure": {"cell": {"a": 5.786, "b": 12.12, "c": 5.789}, "sites": [["Mg", "8j", 0.2397, 0.345, 0], ["Ru", "4a", 0, 0, 0.25], ["Rh", "4b", 0.5, 0, 0.25], ["As", "8j", 0.2368, 0.1223, 0]], "relaxed_in": "r²SCAN", "starting_structure": "a calculated one from the Alexandria database"}, "ground_state": {"method": "r²SCAN", "program": "dft", "energy_above_hull_meV_per_atom": 83, "magnetic_order": "none"}, "notes_on_the_results": {"notes": ["By Löwdin's projections, Ru's d orbitals hold 7.67 electrons, and dxy + dx²−y² − (dxz + dyz)/2 − dz² is +0.02, with z along the axis of Vzz. These counts move charge from anions to cations, so they compare only between sites with like neighbours, and to about 0.03 electron. A positive imbalance makes Vzz more positive, but uneven p orbitals, which aren't counted, often outweigh it."]}, "run_times": {"this_property": ["r²SCAN single point with electric field gradients (12 atoms, 972 k-points): 16 s on 16 vCPUs (AMD EPYC).", "r²SCAN single point with electric field gradients (12 atoms, 432 k-points): 29 s on 4 vCPUs (AMD EPYC).", "r²SCAN single point (12 atoms, 432 k-points): 42 s on 4 vCPUs (AMD EPYC).", "Together these used 9.0 vCPU-minutes."]}}